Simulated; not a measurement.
{"property": "core-level binding energies and their shifts (XPS)", "surface": "bare Pt(111)", "species": "The face's own top atoms, with nothing added.", "structure_from": "r²SCAN+rVV10 in our DFT code relaxed it.", "series": ["Core levels of the close-packed faces of bare metals, changing the metal"], "slab": "The slab was cut from the bulk crystal, with 4 atomic layers. The lowest 2 are held at the bulk's places. Here its cell has 64 Pt in all, on 1.07 nm².", "definition": "A binding energy is the energy that takes one electron out of that atom's core shell, with the other electrons relaxed and the nuclei held, as in the main line of an X-ray photoelectron spectrum (XPS). It counts from the Fermi level. For a shift from a gas, the clean face's work function is added. A shift is this line less the other, so that a positive one is a higher binding energy. Its initial-state part is the change in the depth of the shell's Kohn–Sham level without a hole, and its final-state part is the rest, which is negative where the hole is better screened. Satellites, multiplets and vibrations are left out.", "method": "Plane-wave PAW DFT in VASP 6.6.1, in r²SCAN, RPBE and PBEsol, all on that one structure, with a cutoff of 450 eV, real-space projectors, Gaussian smearing of 0.15 eV, a Γ-centred 3×3 mesh, and the Coulomb kernel cut off across the vacuum. The PAW file is Pt. Each energy is the difference of two self-consistent total energies, with and without the hole (ΔSCF). The hole is spherical and has no spin, and the rest of the core is frozen. The runs have no spin. The electron goes to the Fermi level. Our own classical correction, for a charge and its mirror image with the calculated dipole, takes out the repulsion of the hole's periodic images. Charges are Bader's, from critic2, and count the hole's own. They're only a rough guide to a shift, since a hole makes its atom's basin swell, and the border between two atoms of one element moves easily. A bond here is a distance within about 0.4 Å of the sum of two covalent radii.", "scale": "The calculation gives only differences, so each functional is made to match one measured line of each element, which no shift depends on: Pt 4f7/2 at 71.07 eV from the Fermi level in platinum (as given by NIST Technical Note 1289).", "known_errors": "Our lab check was on faces of metals, clean and with atoms or small molecules. r²SCAN missed 19 measured shifts of the substrate's own top atoms by 0.07 eV on average, or 20% of their mean size (RPBE by 0.06 eV and PBEsol by 0.06 eV), and by 0.1 at most, and had the right sign in 15 of the 15 of 0.2 eV or more. It missed 34 binding energies by 0.20 eV on average, or 0.05% (RPBE by 0.26 eV and PBEsol by 0.27 eV), and by 0.7 at most. In a change of those from one species or surface to another it missed by 0.29 eV, or 23% of the changes' mean size. That met our own marks. On the molecules by which we chose the PAW files, r²SCAN's shifts differed on average from those of all-electron PySCF, whose whole core relaxes, by 0.03 eV for Pt (2%; 3 molecules; 0.05 eV in the final-state part alone). In tests on Al, Cu or Ru, a line moved by 0.02 eV on average and 0.07 at most with the holes twice as far apart, at the same coverage (6 holes, in PBEsol); by 0.01 eV on average and 0.02 at most with a finer k-mesh (6 holes, in PBEsol); by 0.04 eV on average and 0.14 at most with a cutoff of 600 eV and exact projectors (6 holes, in r²SCAN). At the top of a tall species the holes' distance moved one by 0.11 eV. No thicker slab of a metal was tested. A line also depends on its structure: bonds 0.02 Å shorter moved one molecule's Hf 4f by 0.22 eV.", "substrate": {"about": "Its own lines are of a hole in a supercell of 64 atoms of the bulk crystal, at the slab's calculated lattice. The scales' crystals have lattices of their own, so even a pure metal's line can differ a little from the one that sets its scale.", "binding_energy_eV": {"Pt 4f7/2": {"r²SCAN": 71.06, "RPBE": 71.06, "PBEsol": 71.06}}, "clean_face's_work_function_eV": {"r²SCAN": 5.79, "RPBE": 5.53, "PBEsol": 5.84}}, "lines": [{"line": "Pt 4f7/2", "atom": "Pt1", "which_is": "Pt bonded to 9 Pt", "atoms_like_it_with_itself": 16, "bond_lengths_ang": {"Pt": "2.77 to 2.79"}, "height_over_the_clean_face's_outermost_heavy_atom_ang": 0.0, "binding_energy_eV": {"r²SCAN": 70.72, "RPBE": 70.7, "PBEsol": 70.71}, "shifts": [{"from": "the substrate's own line", "eV": {"r²SCAN": -0.34, "RPBE": -0.36, "PBEsol": -0.36}, "initial-state_part_in_r²SCAN_eV": -0.45, "final-state_part_in_r²SCAN_eV": 0.11}], "in_r²SCAN": {"bader_charge_without_and_with_the_hole_e": [-0.05, -0.01], "correction_for_the_hole's_images_already_included_eV": 0.0}}, {"line": "Pt 4f7/2", "atom": "Pt2", "which_is": "Pt bonded to 12 Pt", "atoms_like_it_with_itself": 16, "bond_lengths_ang": {"Pt": "2.76 to 2.79"}, "height_over_the_clean_face's_outermost_heavy_atom_ang": -2.3, "binding_energy_eV": {"r²SCAN": 71.01, "RPBE": 71.02, "PBEsol": 71.02}, "shifts": [{"from": "the substrate's own line", "eV": {"r²SCAN": -0.05, "RPBE": -0.04, "PBEsol": -0.04}, "initial-state_part_in_r²SCAN_eV": 0.01, "final-state_part_in_r²SCAN_eV": -0.06}], "in_r²SCAN": {"bader_charge_without_and_with_the_hole_e": [0.05, 0.08], "correction_for_the_hole's_images_already_included_eV": 0.0}}], "agreement_of_the_functionals": {"shifts_whose_sign_they_agree_on": 1, "shifts_whose_sign_they_disagree_on": 0, "other_shifts_within_0.1_eV_of_zero_in_one_or_more": 1, "their_mean_span": "0.02 eV, or 8% of the shifts' mean size"}, "structure": {"about": "In Å, with z along the outward normal. The atoms with lines are numbered, and the slab's nearest atoms follow.", "cell_ang": [[11.102, 0.0, 0.0], [-5.551, 9.615, 0.0], [0.0, 0.0, 17.0]], "atoms": ["Pt1 0.00 0.00 0.00", "Pt2 -2.78 -1.60 -2.28", "Pt -4.16 -0.80 -4.52", "Pt -2.78 -3.21 -4.52", "Pt -1.39 -0.80 -4.52", "Pt 1.39 2.40 0.00", "Pt -5.55 -1.60 -2.28", "Pt -4.16 -4.01 -2.28", "Pt -4.16 0.80 -2.28", "Pt -1.39 -4.01 -2.28", "Pt 0.00 -1.60 -2.28", "Pt -1.39 0.80 -2.28", "Pt 2.77 0.00 0.00", "Pt -4.16 -2.40 0.00", "Pt -1.39 -2.40 0.00", "Pt -2.78 0.00 0.00", "Pt 1.39 -2.41 0.00", "Pt -1.39 2.40 0.00", "Pt 1.39 0.80 -2.28"]}, "run_times": ["the ground state of a slab in VASP, in PBEsol and then RPBE and then r²SCAN (64 atoms): 2,656 s on 16 vCPUs (AMD EPYC).", "a core hole of a slab in VASP, in PBEsol and then RPBE and then r²SCAN, 2 runs (64 atoms): 1,568 to 2,185 s each on 16 vCPUs (AMD EPYC).", "the ground state of a crystal in VASP, in PBEsol and then RPBE and then r²SCAN (64 atoms): 2,513 s on 16 vCPUs (Intel Xeon).", "a core hole of a crystal in VASP, in PBEsol and then RPBE and then r²SCAN (64 atoms): 2,570 s on 16 vCPUs (AMD EPYC)."]}